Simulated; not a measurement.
{"material": "amorphous SiO₂/largely crystalline HfO₂ with an oxide layer of 75% Ag and 25% Mo", "family": "dipole layers between amorphous silica and largely crystalline hafnia", "design": {"dopant": "Mo", "codopant": "Ag", "share": 75}, "added_cations_1e14_per_cm2": {"Ag": 5.44, "Mo": 1.81}, "method": "Learned potentials made this structure. NEP89 quenched the two films, and PET-MAD relaxed them, and then, with every mass set to 25 u, melted the middle of the stack at 5000 K, held it at 3200 K for 4.5 ps, cooled it to 1400 K in 9 ps and then to 100 K, and relaxed it. r²SCAN at 500 eV (PAW, Γ point, dipole correction) then relaxed it for up to 12 steps, towards 0.12 eV/Å. Atoms tagged 0 stayed where the potentials put them, and those tagged 2 moved as one body. The undoped stacks' and crystalline oxides' values were calculated beforehand in the DFT code, with the same PAW files. A threshold shift is the vacuum step of a blank, which is the same stack with a layer of HfO₂, less this stack's.", "check_against_measurements": "This method missed its check: for six elements, differences between mean shifts were 0.32 V off, where 0.25 was allowed and predicting no change gives 0.44. That supports a large change's direction, and not its size. The other quantities are unchecked. No measured shift was compared for Ag. No measured shift was compared for Mo.", "limits": "There is no silicon channel, gate metal or fixed charge, and the layer was put at the interface by hand. The potentials have no explicit long-range electrostatics. PET-MAD's energies favour large dipoles more than r²SCAN's do, so it probably exaggerates differences between layers. The slab's free faces can set its gap. The melt's height is fixed by an assumed volume for each oxide, which the added thickness mostly repeats.", "note": "This is one small glass. Its step scatters from glass to glass by 0.6 to 1.2 V, depending on the layer, so only the mean of many is a prediction. A state's shares are as the DFT code divides it among the atoms, and another division would give other shares.", "zero_of_the_shifts": "The blank only adds HfO₂ to HfO₂, which should shift nothing, yet its vacuum step lies 0.26 ± 0.05 V from that of the stack with no layer, for an unknown cause. So the zero of these shifts is unsure by about that much, and those from the blank were mostly more negative than the measured ones.", "threshold_shift_of_all_cells_V": {"mean": -0.892, "standard_error": 0.084, "cells": 124, "mean_from_the_stack_with_no_layer": -0.617}, "r2SCAN": {"vacuum_step_hafnia_less_silica_eV": 1.71, "slab_gap_eV": 0.577, "highest_filled_state_shares": {"O": 0.42, "Si": 0.0, "Hf": 0.03, "Ag": 0.55, "Mo": 0.0}, "lowest_empty_state_shares": {"O": 0.45, "Si": 0.05, "Hf": 0.0, "Ag": 0.46, "Mo": 0.04}, "threshold_shift_V": -2.661, "largest_force_left_eV_per_angstrom": 0.167, "dopants": {"Ag": {"effective_coordination_number": 3.89, "oxygen_bond_angstrom": 2.384, "share_of_its_oxygens_on_Si": 0.32, "share_of_its_oxygens_on_Hf": 0.64}, "Mo": {"effective_coordination_number": 4.09, "oxygen_bond_angstrom": 1.805, "share_of_its_oxygens_on_Si": 0.2, "share_of_its_oxygens_on_Hf": 0.5}}, "Si_O_Si_bridges": 45, "oxygens_on_one_Si": 6, "O_O_bonds": 0}, "structure_from_the_learned_potentials": {"cell_angstrom": [10.5, 10.5, 29.0], "elements": "O O O O Si O O Si O O O Si O O Si O O Si O O O O O O O O O O Si O Si O Si O O Si O Si O O O O Si O Si O O Si O O Si Si Si O O Si O O O O O Si Si O Si Si O Si Si Si O O O O O O O O O O Hf Hf Hf Hf Hf O Hf O O Hf Hf O O O O O O O O Hf O O O Hf Hf O Hf O O Hf Hf O Hf O O Hf O O O O O O Hf O O Hf Hf Hf O O Hf Hf Hf O Hf O O O O O O O O O Ag O O Mo O Ag O Ag Ag O Ag Ag O Mo O O O", "tags": "01000010101100001000110010110110011101110110101010101000111111100011011021212121222121112212122222112212122111122221211112211211211122221111122111111111111111111", "positions_angstrom": [[1.927, 1.31, 7.619], [6.867, 6.899, 11.594], [3.949, 4.829, 5.848], [0.362, 1.265, 5.498], [1.901, 1.433, 5.986], [4.692, 8.739, 5.363], [6.94, 2.163, 13.052], [2.369, 4.428, 5.977], [0.75, 1.366, 12.449], [0.579, 6.617, 7.421], [0.91, 6.511, 11.856], [8.015, 1.44, 12.078], [9.398, 4.539, 7.198], [5.057, 4.369, 8.048], [8.849, 8.543, 6.043], [2.846, 0.21, 5.471], [0.246, 9.382, 11.866], [0.757, 1.27, 8.735], [10.086, 7.746, 5.322], [2.122, 8.178, 5.842], [0.516, 9.937, 14.381], [9.001, 5.397, 11.511], [7.41, 8.107, 5.41], [7.438, 3.297, 8.424], [5.21, 2.562, 9.764], [5.612, 6.641, 6.657], [5.149, 8.043, 9.693], [2.208, 8.254, 10.56], [5.364, 5.053, 6.617], [0.692, 3.967, 11.857], [5.342, 1.831, 13.217], [6.166, 9.104, 7.482], [8.04, 3.655, 6.947], [4.647, 3.312, 13.292], [0.296, 5.148, 9.556], [8.653, 7.964, 9.179], [9.86, 1.13, 7.93], [10.495, 0.002, 13.016], [4.837, 6.013, 14.175], [0.78, 2.384, 9.888], [2.357, 2.89, 5.424], [7.59, 8.833, 10.071], [7.649, 5.782, 10.71], [6.804, 4.389, 6.136], [0.22, 2.485, 11.43], [1.598, 4.3, 7.433], [4.703, 1.207, 11.842], [5.981, 8.136, 6.174], [5.636, 9.067, 12.16], [1.528, 5.65, 5.223], [5.543, 1.143, 10.479], [9.491, 1.085, 6.343], [6.094, 3.732, 9.169], [8.904, 10.156, 5.892], [3.611, 9.394, 7.669], [0.962, 7.053, 5.904], [9.098, 2.461, 11.424], [10.134, 8.067, 9.799], [8.113, 6.416, 9.294], [0.986, 10.351, 9.5], [6.531, 4.656, 10.42], [6.251, 8.29, 10.918], [2.368, 7.267, 11.855], [8.875, 8.168, 7.617], [4.966, 9.235, 8.56], [0.256, 5.11, 7.936], [3.451, 5.993, 11.58], [0.096, 5.31, 11.183], [3.306, 9.262, 6.07], [0.776, 9.045, 10.395], [5.053, 0.076, 9.419], [8.444, 2.309, 6.123], [2.527, 6.681, 23.715], [1.999, 10.085, 19.447], [2.523, 1.432, 23.718], [9.58, 8.078, 20.134], [6.024, 9.121, 23.774], [9.857, 2.668, 18.74], [4.272, 1.471, 21.764], [10.478, 7.138, 14.49], [9.525, 5.31, 22.244], [4.275, 2.725, 23.348], [0.776, 7.973, 23.346], [8.261, 9.312, 19.345], [7.774, 7.974, 23.345], [1.51, 1.095, 17.181], [0.815, 8.222, 19.155], [2.366, 4.862, 13.954], [7.774, 1.474, 21.763], [0.775, 2.723, 23.346], [2.869, 10.082, 17.478], [2.525, 9.122, 23.777], [9.225, 0.612, 20.151], [0.776, 4.195, 21.958], [0.771, 1.473, 21.762], [2.525, 3.873, 23.775], [9.524, 6.678, 23.716], [7.772, 6.724, 21.761], [3.837, 4.192, 17.609], [2.808, 6.064, 17.7], [6.023, 6.68, 23.716], [9.525, 3.869, 23.769], [6.419, 8.212, 19.478], [2.527, 0.06, 22.249], [6.183, 8.291, 17.2], [6.024, 1.432, 23.718], [6.025, 5.31, 22.245], [10.083, 9.723, 18.33], [9.419, 4.601, 20.199], [8.376, 2.708, 20.056], [5.88, 0.848, 18.456], [7.774, 9.447, 21.958], [6.025, 0.06, 22.248], [9.525, 9.118, 23.769], [6.025, 3.872, 23.772], [0.497, 0.989, 19.008], [4.273, 6.722, 21.759], [2.931, 7.586, 19.141], [2.822, 2.66, 15.499], [4.004, 1.491, 17.794], [5.845, 5.421, 20.16], [4.274, 4.195, 21.958], [4.274, 7.972, 23.346], [4.76, 9.6, 17.861], [1.467, 8.656, 17.115], [7.775, 2.725, 23.346], [4.691, 9.267, 14.05], [1.574, 8.271, 15.128], [4.275, 9.445, 21.959], [4.886, 6.766, 17.719], [0.789, 4.338, 19.34], [4.865, 7.1, 19.771], [9.526, 0.06, 22.246], [0.779, 9.446, 21.959], [2.525, 5.31, 22.245], [7.774, 4.196, 21.957], [6.286, 0.144, 20.165], [8.864, 0.324, 12.897], [3.239, 9.522, 15.427], [0.768, 6.304, 18.426], [8.036, 7.704, 17.7], [9.525, 1.428, 23.718], [0.774, 6.721, 21.761], [2.495, 5.098, 20.075], [8.622, 7.585, 13.383], [5.989, 8.482, 15.2], [7.251, 10.192, 17.634], [2.698, 2.807, 17.182], [5.102, 0.708, 14.309], [9.291, 7.456, 16.148], [7.12, 0.954, 10.803], [0.464, 5.23, 15.545], [3.145, 4.946, 9.548], [2.547, 6.643, 15.881], [4.483, 3.393, 19.775], [7.985, 6.106, 19.304], [2.814, 8.026, 13.213], [3.883, 4.994, 13.24], [1.33, 4.177, 17.284], [6.853, 2.598, 18.896], [1.885, 2.586, 19.215]]}, "structure_after_r2SCAN": {"cell_angstrom": [10.5, 10.5, 29.0], "elements": "O O O O Si O O Si O O O Si O O Si O O Si O O O O O O O O O O Si O Si O Si O O Si O Si O O O O Si O Si O O Si O O Si Si Si O O Si O O O O O Si Si O Si Si O Si Si Si O O O O O O O O O O Hf Hf Hf Hf Hf O Hf O O Hf Hf O O O O O O O O Hf O O O Hf Hf O Hf O O Hf Hf O Hf O O Hf O O O O O O Hf O O Hf Hf Hf O O Hf Hf Hf O Hf O O O O O O O O O Ag O O Mo O Ag O Ag Ag O Ag Ag O Mo O O O", "tags": "01000010101100001000110010110110011101110110101010101000111111100011011021212121222121112212122222112212122111122221211112211211211122221111122111111111111111111", "positions_angstrom": [[1.927, 1.31, 7.619], [6.713, 6.872, 11.547], [3.949, 4.829, 5.848], [0.362, 1.265, 5.498], [1.901, 1.433, 5.986], [4.692, 8.739, 5.363], [6.9, 2.098, 13.015], [2.369, 4.428, 5.977], [0.692, 1.383, 12.398], [0.579, 6.617, 7.421], [0.901, 6.518, 11.822], [7.962, 1.43, 11.999], [9.398, 4.539, 7.198], [5.057, 4.369, 8.048], [8.849, 8.543, 6.043], [2.846, 0.21, 5.471], [0.34, 9.394, 11.841], [0.757, 1.27, 8.735], [10.086, 7.746, 5.322], [2.122, 8.178, 5.842], [0.369, 10.012, 14.358], [8.952, 5.428, 11.5], [7.41, 8.107, 5.41], [7.438, 3.297, 8.424], [5.137, 2.575, 9.711], [5.612, 6.641, 6.657], [5.121, 8.044, 9.66], [2.192, 8.193, 10.45], [5.364, 5.053, 6.617], [0.634, 3.984, 11.828], [5.288, 1.848, 13.202], [6.166, 9.104, 7.482], [8.04, 3.655, 6.947], [4.682, 3.357, 13.322], [0.261, 5.153, 9.547], [8.617, 7.966, 9.189], [9.86, 1.13, 7.93], [10.448, 0.007, 12.948], [4.732, 6.075, 14.244], [0.772, 2.404, 9.865], [2.357, 2.89, 5.424], [7.548, 8.831, 10.066], [7.587, 5.802, 10.725], [6.804, 4.389, 6.136], [0.159, 2.507, 11.407], [1.598, 4.3, 7.433], [4.638, 1.274, 11.803], [5.981, 8.136, 6.174], [5.562, 9.141, 12.089], [1.528, 5.65, 5.223], [5.478, 1.162, 10.45], [9.491, 1.085, 6.343], [6.082, 3.726, 9.165], [8.904, 10.156, 5.892], [3.611, 9.394, 7.669], [0.962, 7.053, 5.904], [9.042, 2.475, 11.364], [10.1, 8.09, 9.791], [8.066, 6.424, 9.294], [0.986, 10.343, 9.462], [6.535, 4.608, 10.429], [6.196, 8.294, 10.915], [2.37, 7.248, 11.78], [8.875, 8.168, 7.617], [4.966, 9.235, 8.56], [0.256, 5.11, 7.936], [3.442, 5.962, 11.546], [0.036, 5.344, 11.186], [3.306, 9.262, 6.07], [0.786, 9.03, 10.362], [5.005, 0.098, 9.379], [8.444, 2.309, 6.123], [2.212, 6.836, 23.531], [1.779, 10.224, 19.436], [2.208, 1.587, 23.534], [9.261, 8.168, 20.099], [5.71, 9.276, 23.589], [9.638, 2.772, 18.621], [3.957, 1.627, 21.579], [10.216, 7.258, 14.481], [9.211, 5.465, 22.059], [3.96, 2.88, 23.163], [0.462, 8.129, 23.161], [7.983, 9.385, 19.278], [7.459, 8.129, 23.161], [1.283, 1.1, 17.14], [0.522, 8.3, 19.189], [2.342, 4.855, 13.887], [7.46, 1.629, 21.578], [0.461, 2.879, 23.162], [2.639, 10.106, 17.498], [2.211, 9.277, 23.593], [8.914, 0.746, 19.983], [0.462, 4.35, 21.773], [0.456, 1.628, 21.577], [2.211, 4.028, 23.591], [9.209, 6.833, 23.531], [7.458, 6.879, 21.576], [3.603, 4.243, 17.453], [2.55, 6.11, 17.627], [5.709, 6.836, 23.531], [9.211, 4.025, 23.584], [6.108, 8.361, 19.353], [2.213, 0.215, 22.064], [5.988, 8.344, 17.115], [5.71, 1.587, 23.534], [5.71, 5.466, 22.06], [9.868, 9.774, 18.304], [9.114, 4.724, 20.02], [8.09, 2.818, 19.882], [5.68, 0.946, 18.221], [7.46, 9.602, 21.773], [5.71, 0.216, 22.063], [9.211, 9.273, 23.584], [5.711, 4.027, 23.588], [0.244, 1.078, 18.935], [3.958, 6.877, 21.574], [2.665, 7.762, 18.982], [2.372, 2.73, 15.425], [3.777, 1.559, 17.622], [5.501, 5.527, 19.97], [3.96, 4.35, 21.774], [3.96, 8.127, 23.161], [4.575, 9.692, 17.663], [1.216, 8.74, 17.033], [7.461, 2.88, 23.162], [4.502, 9.294, 14.007], [1.362, 8.302, 15.129], [3.96, 9.6, 21.774], [4.612, 6.87, 17.579], [0.48, 4.465, 19.2], [4.571, 7.241, 19.629], [9.212, 0.215, 22.061], [0.464, 9.602, 21.775], [2.211, 5.465, 22.061], [7.46, 4.352, 21.772], [5.976, 0.328, 19.969], [8.819, 0.269, 12.725], [3.087, 9.508, 15.355], [0.45, 6.447, 18.33], [7.798, 7.742, 17.71], [9.211, 1.583, 23.534], [0.459, 6.876, 21.577], [2.22, 5.25, 19.854], [8.104, 8.272, 14.239], [5.931, 8.538, 15.046], [7.06, 10.223, 17.49], [2.423, 2.867, 17.122], [4.972, 0.734, 14.273], [9.281, 7.247, 16.402], [7.062, 0.996, 10.712], [0.283, 5.167, 15.253], [2.966, 4.492, 9.77], [2.289, 6.648, 15.779], [4.253, 3.413, 19.644], [7.532, 5.919, 18.983], [2.805, 8.05, 13.097], [3.879, 5.027, 13.248], [1.1, 4.335, 17.189], [6.653, 2.708, 18.631], [1.644, 2.706, 19.056]]}, "run_times": ["melt and quench of 2 cells with the learned potential PET-MAD, 64 runs (161 atoms): 1,907 to 6,423 s each on 4 vCPUs (AMD EPYC, Intel Xeon).", "r²SCAN relaxation, 124 runs (161 atoms): 119 to 1,151 s each on 16 vCPUs (AMD EPYC, Intel Xeon).", "HSE06 single point, 4 runs (161 atoms): 482 to 932 s each on 16 vCPUs (AMD EPYC, Intel Xeon)."]}